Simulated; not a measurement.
{"formula": "SnO2", "space_group": "P4_2/mnm", "property": "the gap in a hybrid made for molecules, with unscreened exchange at long range", "method": {"name": "a long-range corrected hybrid, starting from the crystal as relaxed in r²SCAN", "program": "dft", "settings": {"hybrid": "CAM-B3LYP"}, "run_in": "CAM-B3LYP", "as_run": ["The DFT code calculated the crystal as relaxed in r²SCAN, with no atom moved, in CAM-B3LYP, which has 19% exact exchange at short range and 65% at long range, with parameters fitted to molecules."], "in_general": "CAM-B3LYP (Yanai et al., 2004) and LC-ωPBE (Vydrov and Scuseria, 2006) lack a crystal's screening. Spin–orbit coupling and zero-point motion are left out. Allowing for those, in our tests CAM-B3LYP's gaps were 1 to 3 eV too wide in semiconductors and main-group oxides, and LC-ωPBE's 4 to 5, reaching 5 and 7 with partly filled d shells. CAM-B3LYP was within about 1 eV in alkali halides and alkaline-earth fluorides. The DFT code gives the levels and the moments. Our own scripts find the band edges, taking levels between the k-mesh's points from a like hybrid of shorter range."}, "notes": ["The DFT code calculated the crystal as relaxed in r²SCAN, with no atom moved, in CAM-B3LYP, which has 19% exact exchange at short range and 65% at long range, with parameters fitted to molecules."], "structure": {"cell": {"a": 4.76, "c": 3.201}, "sites": [["Sn", "2a", 0, 0, 0], ["O", "4f", 0.3059, 0.3059, 0]], "relaxed_in": "r²SCAN", "starting_structure": "a measured one from the Crystallography Open Database"}, "values": {"band_gap_by_CAM-B3LYP_in_eV": 5.94}, "notes_on_the_results": {"notes": ["Band gap (CAM-B3LYP): 5.94 eV, direct, at Γ. r²SCAN's own gap is 1.77 eV, and direct."]}, "run_times": {"this_calculation": ["CAM-B3LYP single point (6 atoms, 175 k-points): 11 s on 16 vCPUs (Intel Xeon)."]}}